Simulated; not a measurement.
{"formula": "Sr6Pd2Au", "space_group": "P-31m", "property": "surface energy and work function", "of": {"face": "(0 0 0 1)", "terminations": ["3 Sr, with 2 Pd at 1.73 Å beneath it as cut", "Au, with 3 Sr at 1.88 Å beneath it as cut"]}, "method": {"name": "r²SCAN on a slab", "program": "dft", "known_error": "In our r²SCAN tests, work functions were 0.2 eV too low on average and up to 0.7 (37 faces of 16 crystals), and five elements' mean surface energies within 21% of measurement; compounds' are untested."}, "notes": ["The surface stress is rough: in our test on one face of a metal, it went from 0.8 to 1.9 N/m with the mesh and the thickness.", "The cut breaks 6.1 Sr–Au (3.16 Å) bonds per nm², for the two new faces together.", "The slab's two sides differ, so its energy and stress are their means, and any pair of numbers is in the order of the terminations.", "The slab is bare and stoichiometric. A learned potential (PET-OMat) chose its cut and starting positions, from which r²SCAN relaxed it, with its middle held. A reconstruction may have been missed, and no other thickness was tried.", "The values leave out spin–orbit coupling."], "values": {"mean_surface_energy_J_per_m2": 0.47, "work_function_eV": [2.65, 3.22], "mean_tensile_surface_stress_averaged_over_directions_N_per_m": -0.2, "outer_atoms_move_out_from_slab_middle_A": [{"Sr": -0.09}, {"Au": -0.12}]}, "structure": {"cell": {"a": 7.541, "c": 7.219}, "sites": [["Sr", "6k", 0.3369, 0, 0.2401], ["Pd", "2c", "1/3", "2/3", 0], ["Au", "1b", 0, 0, 0.5]], "relaxed_in": "r²SCAN", "starting_structure": "a calculated one from the Alexandria database", "slab": {"atoms": 18, "thickness_A": 14.4, "surface_cell": {"a": 7.54, "b": 7.54, "gamma": 120.0}}}, "ground_state": {"method": "r²SCAN", "program": "dft", "energy_above_hull_meV_per_atom": 24, "magnetic_order": "none"}, "notes_on_the_results": {"notes": ["Another cut of this face gives 0.47 J/m²."]}, "run_times": {"this_property": ["The learned potential PET-OMat, first guess at the structure, which DFT may not use (9 atoms): 7 s on 4 vCPUs (Intel Xeon).", "The learned potential PET-OMat, screening and relaxations of candidate slabs, 3 runs (at most 112 atoms): from 29 s (1 face) to 4.2 min (12 faces) on 16 vCPUs, summing to 5.4 min.", "r²SCAN relaxation in a fixed cell, 5 runs (cell with vacuum): from 35 s (18 atoms, 25 k-points, 4 steps) to 2.8 min (36 atoms, 15 k-points, 4 steps) on 16 vCPUs (Intel Xeon), summing to 8.1 min.", "r²SCAN single point, 10 runs: from 17 s (9 atoms, 576 k-points) to 2.4 min (36 atoms, 40 k-points, cell with vacuum) on 16 vCPUs (Intel Xeon), summing to 14 min.", "Together these used 7.4 vCPU-hours.", "These runs were for 5 cuts of its faces together."]}}